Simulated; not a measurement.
{"formula": "Cr2AlC", "space_group": "P6_3/mmc", "property": "dilute substitutional solute", "of": {"solute": "Ge"}, "method": {"name": "r²SCAN supercell, relaxed in a fixed cell and corrected for its strain", "program": "dft", "known_error": "In pure non-magnetic metals, plain r²SCAN missed 22 measured heats of solution by 0.13 eV on average and up to 0.5, 32 changes of volume by 0.6 Å³ and up to 3.8, with transition metals' the worst, and 18 bindings with a vacancy by 0.07 eV and up to 0.2, and all three heats at saturation were 0.3 to 0.7 eV too high; no compound was checked; no magnet was checked in this functional."}, "notes": ["One atom of Ge took the place of one of Al or Cr or C in an antiferromagnetic supercell of 96 atoms that repeats every 9.9 Å, and the atoms were relaxed in the fixed cell. Each of three unlike sites was calculated.", "No site between the atoms was calculated. Each relaxation kept its starting symmetry, so a lower form with less would have been missed. Zero-point motion and the entropy of vibrations are left out.", "The remaining notes are on the crystal's structure and ground state.", "r²SCAN can give a metal moments that are too large, or that the real one lacks, and can choose the wrong order."], "caution": "The crystal's structure or ground state is in some doubt; see the notes after the results.", "values": {"replaces": "Al", "heat_of_solution_from_its_element_eV": -0.08, "chemical_potential_of_the_replaced_atom_for_that_heat_from_its_element_eV": -0.51, "heat_of_solution_at_saturation_eV": 0.08, "change_of_volume_Å3_per_solute_atom": -0.6}, "structure": {"cell": {"a": 2.852, "c": 12.795}, "sites": [["Cr", "4f", "1/3", "2/3", 0.5857], ["Al", "2c", "1/3", "2/3", 0.25], ["C", "2a", 0, 0, 0]], "relaxed_in": "r²SCAN", "starting_structure": "a calculated one from the Materials Project"}, "ground_state": {"method": "r²SCAN", "program": "dft", "energy_above_hull_meV_per_atom": 0, "magnetic_order": "antiferromagnetic"}, "notes_on_the_results": {"notes": ["Its heat of solution on Al is −0.08 eV, counted from Ge (space group Fd-3m), so dissolving it gives off heat. That is for the growth of the host that favours the solute most, with a chemical potential, counted from the element at 0 K, of −0.51 eV for Al, in equilibrium with elemental Cr and solid Cr₃C₂ from the Materials Project. It would be 3.29 eV on Cr and 4.25 eV on C, in the growth that favours each. So those differences aren't site preferences. In a growth in which the host is poorest in Al, the Ge prefers the site of Al to that of Cr by 3.43 eV. In a growth in which the host is poorest in Cr, the Ge prefers the site of Al to that of Cr by 3.26 eV. In a growth in which the host is poorest in C, the Ge prefers the site of Al to that of Cr by 3.38 eV. At saturation the heat on Al is 0.08 eV, with chemical potentials, counted from the elements at 0 K, of −0.05 eV for Ge and −0.40 eV for Al, in equilibrium with solid Cr₂GeC from the Materials Project. The higher that is, the less dissolves.", "Relaxing moves the nearest atoms: 6 Cr by 0.03 Å inwards on average; 6 Al by 0.04 Å outwards on average. By the cell's stress and the host's bulk modulus, each atom of Ge would shrink the crystal by 0.6 Å³, or 6% of a mean atom's volume. The Ge has next to no moment.", "The remaining notes are on the crystal's structure and ground state.", "In its magnetic order, a distortion strains the crystal by up to 0.2% and shifts atoms by up to 0.04 Å, which is averaged out in the structure that is given."]}, "run_times": {"this_property": ["Choice of a supercell: 2 s on 16 vCPUs (Intel Xeon).", "r²SCAN single point, 5 runs (spin-polarised): from 21 s (16 atoms, 864 k-points) to 8.0 min (96 atoms, 144 k-points) on 16 vCPUs (AMD EPYC), summing to 15 min.", "r²SCAN single point (96 atoms, 144 k-points, spin-polarised): 7.1 min on 32 vCPUs (AMD EPYC).", "r²SCAN relaxation in a fixed cell, 6 runs (96 atoms, 16 k-points, spin-polarised): from 2.6 min (5 steps) to 3.1 min (6 steps) on 16 vCPUs (AMD EPYC), summing to 17 min.", "Together these used 12 vCPU-hours.", "Its runs, timed or not, include those on the perfect crystal, but not any shared ones behind its elements' energies and its competing phases."]}}